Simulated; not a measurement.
{"formula": "Cs2PbMgI6", "space_group": "Fm-3m", "property": "Bader charges", "method": {"name": "r²SCAN+rVV10, with Bader's analysis of the density", "program": "our DFT code", "known_error": "In our tests on over 100 crystals, our DFT code's and VASP's mean charges of an element differed by 0.01 e in the median, and by about 0.3 e at most, in perchlorates, where our DFT code's match a calculation with all the electrons."}, "notes": ["A Bader charge is not an oxidation state: in a salt it's usually smaller, and in an alloy it also counts how the atoms share the space.", "Our own script averages the atoms' charges, and gives any maximum of the density on a bond between two like atoms of a non-metal or metalloid to those atoms.", "The values leave out spin–orbit coupling.", "The remaining notes are on the crystal's structure and ground state.", "Without spin–orbit coupling, the gap in r²SCAN+rVV10 of a halide of Tl or Pb is typically about 10% too narrow.", "With spin–orbit coupling a gap in r²SCAN+rVV10 is usually too narrow, so it needn't be nearer the real one than the gap without."], "structure": {"cell": {"a": 12.076}, "sites": [["Cs", "8c", 0.25, 0.25, 0.25], ["Pb", "4a", 0, 0, 0], ["Mg", "4b", 0.5, 0.5, 0.5], ["I", "24e", 0.2604, 0, 0]], "relaxed_in": "r²SCAN+rVV10", "starting_structure": "a calculated one from the Alexandria database"}, "values": {"mean_charges_e": {"Cs": 0.86, "Pb": 1.04, "Mg": 1.68, "I": -0.74}, "mean_basin_volumes_Å3": {"Cs": 44.2, "Pb": 25.1, "Mg": 6.5, "I": 53.1}}, "ground_state": {"method": "r²SCAN+rVV10", "program": "our DFT code", "energy_above_hull_meV_per_atom": 49, "magnetic_order": "none"}, "run_times": {"this_property": ["Our DFT code, r²SCAN+rVV10 single point with Bader charges (10 atoms, 5×5×5 k-mesh): 35 s on 4 vCPUs (Intel Xeon)."]}}